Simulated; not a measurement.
{"material": "amorphous Y₆₆Ti₂₃Si₁₁ oxide", "family": "amorphous high-κ oxides", "design": {"base": "Y", "second": "Ti", "second_percent": 23, "third": "Si", "third_percent": 11, "fourth": null, "fourth_percent": 0, "nitrogen": 0}, "nominal_atomic_percent": {"O": 62.55, "Si": 4.12, "Ti": 8.61, "Y": 24.72}, "method": "One cell of this glass, which learned potentials quenched from the melt and DFT then relaxed. One cell's values scatter about the glass's. Springs kept the hot anions from pairing. So fast a quench leaves more disorder than a real glass has, and the composition may really crystallise or unmix. VASP then calculated the cells in r²SCAN+rVV10 at one k-point, without spin. A cell counts as relaxed if no force is over 0.15 eV/Å. A learned potential proposes how the ions follow a strain or a field, and directions in which it slides are pinned. That can leave one cell's modulus a fifth too high. The moduli are Voigt's averages, an upper bound. Neighbours are counted within 1.32 times the cation's usual distance to its three nearest anions, and their means are over the cations. The mean bond length averages each kind of bond's median. The formation energy is from the elements' crystals and molecules, whose runs had their own cutoff and k-meshes, with no correction. The electrons' responses are plain r²SCAN's. The spectrum is of independent electrons on a finer mesh, with the empty bands raised by HSE06's shift. Tauc's line is fitted where α is 30,000 to 200,000 per cm, and no gap is given where it ends well below the cells' lowest transitions. The index is at 633 nm, from ε∞ in a finite field, with that spectrum's dispersion.", "check_against_measurements": {"summary": "Against measurements on dense films and bulk glasses of oxides and oxynitrides, this method's mean error, and its root-mean-square error in a change, were: density 1% low and 5% (45 cases); Young's modulus 18% low and 21% (29 cases); index 1% high and 3% (34 cases); dielectric constant κ 3% low and 37% (76 cases); Tauc gap 13% low and 23% (31 cases, and 1 with no value). Over amorphous materials of all sorts, they were 1% high and 2% for 50 bond lengths, and 1% high and 13% for 53 coordination numbers. No formation energy or thermal conductivity was compared.", "properties": {"density": {"bar": "met", "least_change_taken_as_resolved": "12%"}, "Young's modulus": {"bar": "missed, with an error in a change of 21% (23% among films), against a bar of 11% and 64% for predicting no change", "least_change_taken_as_resolved": "26%"}, "refractive index": {"bar": "missed, with an error in a change of 4.1% among films, against a bar of 3.5% and 19% for predicting no change", "least_change_taken_as_resolved": "7%"}, "dielectric constant κ": {"bar": "missed, with an error in a change of 37% (45% among films), against a bar of 15% and 90% for predicting no change", "least_change_taken_as_resolved": "57%"}, "Tauc gap": {"bar": "missed, with an error in a change of 23%, against a bar of 9% and 39% for predicting no change", "least_change_taken_as_resolved": "26%"}, "mean bond length": {"bar": "missed, with an error in a change of 2.7% among films, against a bar of 2% and 22% for predicting no change", "least_change_taken_as_resolved": "4%"}, "mean coordination number": {"bar": "missed, with an error in a change of 13% (15% among films), against a bar of 10% and 69% for predicting no change", "least_change_taken_as_resolved": "17%"}}}, "atoms_in_the_cell": {"O": 62, "Si": 4, "Ti": 9, "Y": 24}, "density_g_per_cm3": 4.818, "youngs_modulus_gpa": 135.051, "mean_coordination": 6.243, "mean_bond_length_angstrom": 2.184, "formation_energy_ev_per_atom": -3.671, "static_dielectric_constant": 21.804, "refractive_index": 2.05, "tauc_gap_ev": 4.644, "bulk_modulus_gpa": 126.673, "shear_modulus_gpa": 51.066, "electronic_dielectric_constant": 4.061, "hse06_gap_between_levels_at_gamma_ev": 4.518, "failures": [], "structure_from_the_learned_potential": {"cubic_cell_side_angstrom": 10.844, "positions_angstrom": {"O": [[3.898, 5.766, 2.909], [2.44, 4.436, 1.078], [5.74, 2.767, 5.218], [9.711, 10.123, 1.448], [8.008, 7.853, 2.396], [3.278, 2.758, 4.081], [9.142, 8.781, 10.187], [5.625, 1.281, 10.534], [5.26, 8.842, 8.865], [5.036, 3.757, 10.803], [2.186, 3.471, 9.124], [7.85, 8.004, 6.303], [3.815, 8.6, 5.162], [10.662, 4.878, 1.768], [0.871, 5.791, 10.051], [3.842, 10.181, 10.692], [6.564, 9.635, 0.227], [6.459, 5.883, 1.097], [0.301, 7.834, 0.93], [2.839, 1.865, 6.803], [1.829, 0.846, 9.912], [0.082, 4.232, 7.284], [7.413, 0.059, 8.588], [2.803, 4.712, 6.071], [9.847, 7.009, 8.236], [5.81, 2.224, 2.294], [9.985, 8.63, 4.58], [6.902, 4.847, 3.801], [4.843, 3.635, 7.464], [1.354, 7.232, 6.636], [2.508, 8.277, 3.01], [3.748, 10.753, 3.542], [7.459, 10.54, 2.543], [7.96, 3.362, 1.832], [5.157, 8.78, 2.839], [3.698, 6.825, 8.337], [6.555, 6.086, 8.166], [10.016, 0.461, 8.915], [1.645, 10.381, 1.365], [5.966, 10.077, 5.746], [3.264, 1.547, 1.3], [8.234, 2.151, 4.326], [4.967, 0.642, 7.991], [8.152, 1.397, 0.131], [8.287, 2.53, 7.509], [9.677, 5.334, 4.106], [0.011, 1.513, 6.18], [10.458, 0.316, 3.703], [5.262, 6.417, 5.342], [8.716, 10.656, 6.043], [1.248, 6.031, 3.575], [2.815, 9.37, 7.599], [0.295, 1.924, 1.521], [8.505, 5.06, 6.416], [0.096, 9.478, 7.124], [1.613, 10.462, 5.017], [7.435, 3.579, 9.774], [9.056, 5.925, 10.597], [1.308, 8.39, 9.231], [10.07, 2.989, 9.499], [0.481, 3.356, 3.949], [3.768, 7.281, 0.037]], "Si": [[0.197, 4.828, 3.347], [1.383, 8.594, 7.565], [2.669, 0.352, 0.383], [3.762, 9.129, 3.606]], "Ti": [[6.837, 3.051, 3.63], [3.523, 8.288, 9.399], [3.701, 3.16, 5.858], [10.366, 7.062, 10.14], [8.094, 9.227, 1.143], [5.808, 10.586, 9.455], [10.669, 10.699, 5.499], [6.764, 2.802, 0.374], [8.715, 1.751, 9.23]], "Y": [[9.801, 6.823, 5.909], [5.659, 7.949, 6.834], [0.13, 10.095, 10.53], [7.833, 9.395, 4.486], [2.958, 6.516, 4.856], [1.818, 5.362, 8.056], [0.755, 3.568, 0.197], [8.911, 4.831, 8.56], [9.738, 3.353, 5.611], [5.484, 5.816, 10.031], [4.136, 2.466, 9.11], [2.14, 6.509, 1.397], [6.886, 1.089, 6.556], [3.649, 10.689, 6.074], [5.795, 6.674, 2.989], [8.515, 5.539, 1.878], [1.669, 1.383, 3.241], [4.018, 3.642, 2.106], [9.175, 1.374, 2.206], [8.866, 9.272, 7.981], [5.371, 0.046, 1.767], [0.841, 2.027, 8.107], [6.366, 4.828, 6.331], [0.375, 9.07, 2.846]]}}, "structure_relaxed_by_dft": {"cubic_cell_side_angstrom": 10.814, "positions_angstrom": {"O": [[3.874, 5.758, 2.898], [2.409, 4.398, 1.12], [5.71, 2.746, 5.218], [9.687, 10.096, 1.443], [7.968, 7.816, 2.401], [3.267, 2.752, 4.079], [9.129, 8.752, 10.153], [5.608, 1.275, 10.504], [5.267, 8.81, 8.839], [4.998, 3.73, 10.783], [2.171, 3.469, 9.113], [7.829, 7.978, 6.286], [3.806, 8.585, 5.151], [10.617, 4.859, 1.755], [0.894, 5.786, 10.044], [3.849, 10.138, 10.653], [6.564, 9.614, 0.216], [6.419, 5.832, 1.087], [0.287, 7.805, 0.94], [2.825, 1.873, 6.803], [1.849, 0.838, 9.865], [0.079, 4.237, 7.256], [7.4, 0.068, 8.559], [2.788, 4.707, 6.06], [9.835, 6.989, 8.212], [5.795, 2.203, 2.292], [9.965, 8.616, 4.581], [6.85, 4.82, 3.786], [4.822, 3.65, 7.466], [1.361, 7.22, 6.614], [2.504, 8.256, 2.995], [3.74, 10.736, 3.528], [7.444, 10.505, 2.534], [7.937, 3.344, 1.841], [5.15, 8.764, 2.826], [3.706, 6.798, 8.305], [6.562, 6.06, 8.137], [9.99, 0.471, 8.89], [1.649, 10.339, 1.355], [5.955, 10.049, 5.722], [3.279, 1.531, 1.296], [8.202, 2.127, 4.336], [4.958, 0.644, 7.958], [8.122, 1.397, 0.136], [8.254, 2.544, 7.489], [9.628, 5.308, 4.089], [10.809, 1.509, 6.164], [10.443, 0.312, 3.684], [5.24, 6.4, 5.315], [8.697, 10.62, 6.029], [1.22, 6.036, 3.57], [2.833, 9.346, 7.579], [0.301, 1.896, 1.488], [8.475, 5.051, 6.38], [0.103, 9.463, 7.115], [1.623, 10.456, 5.018], [7.39, 3.58, 9.75], [9.032, 5.899, 10.567], [1.32, 8.367, 9.21], [10.032, 2.994, 9.462], [0.475, 3.338, 3.924], [3.772, 7.236, 0.031]], "Si": [[0.186, 4.817, 3.332], [1.393, 8.58, 7.546], [2.673, 0.343, 0.377], [3.752, 9.112, 3.594]], "Ti": [[6.815, 3.026, 3.622], [3.534, 8.265, 9.377], [3.685, 3.161, 5.851], [10.337, 7.043, 10.12], [8.071, 9.199, 1.147], [5.791, 10.564, 9.413], [10.639, 10.664, 5.479], [6.738, 2.79, 0.381], [8.684, 1.75, 9.203]], "Y": [[9.785, 6.8, 5.895], [5.634, 7.932, 6.805], [0.134, 10.078, 10.5], [7.805, 9.356, 4.473], [2.94, 6.508, 4.847], [1.811, 5.355, 8.041], [0.737, 3.563, 0.186], [8.848, 4.832, 8.531], [9.708, 3.349, 5.597], [5.454, 5.767, 9.975], [4.107, 2.451, 9.091], [2.133, 6.486, 1.382], [6.89, 1.093, 6.514], [3.654, 10.681, 6.058], [5.775, 6.661, 2.97], [8.479, 5.519, 1.872], [1.672, 1.378, 3.233], [4.019, 3.646, 2.112], [9.159, 1.369, 2.206], [8.838, 9.248, 7.955], [5.354, 0.044, 1.756], [0.831, 2.025, 8.08], [6.342, 4.812, 6.298], [0.377, 9.028, 2.834]]}}, "run_times": ["melt and quench on the learned potential PET-MAD-S 1.6 (with VASP's single points, to correct its pressure), 6 runs (96 to 99 atoms): 4,141 to 8,368 s each on 4 vCPUs (AMD EPYC, Intel Xeon).", "r²SCAN+rVV10 relaxation in VASP, 6 runs (96 to 99 atoms): 220 to 1,738 s each on 16 vCPUs (AMD EPYC, Intel Xeon).", "r²SCAN response to a field in VASP, 4 runs (96 to 99 atoms): 1,074 to 2,203 s each on 16 vCPUs (AMD EPYC).", "r²SCAN+rVV10 force constants in VASP, 4 runs (96 to 99 atoms): 325 to 1,198 s each on 16 vCPUs (AMD EPYC).", "r²SCAN+rVV10 elastic constants in VASP, 6 runs (96 to 99 atoms): 727 to 1,375 s each on 16 vCPUs (AMD EPYC, Intel Xeon).", "HSE06 levels in VASP, 4 runs (96 to 99 atoms): 217 to 268 s each on 16 vCPUs (AMD EPYC, Intel Xeon).", "r²SCAN optical spectrum in VASP, 4 runs (96 to 99 atoms): 379 to 1,128 s each on 16 vCPUs (AMD EPYC, Intel Xeon)."]}